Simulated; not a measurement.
{"material": "amorphous DyLaO₃ on GaN", "family": "amorphous insulators on GaN and silicon carbide", "design": {"channel": "GaN", "host": "La", "guest": "Dy", "share": 0.5, "nitrogen": 0}, "what": "one periodic stack of amorphous DyLaO₃ and GaN(0001), with two interfaces", "formula": "Dy20Ga120La20H18N120O69", "method": "Quenched from the melt with the learned potential PET-MAD, and partly relaxed in r²SCAN (our DFT code) with the channel's inner planes held. The barriers use this stack's line-up, HSE06 edges for the channel, and dielectric-dependent PBE0 edges for the vibrating glass. The channel is two mirrored halves, whose backs are capped with hydrogen and face each other across a gap.", "check_against_measurements": {"summary": "Barriers for holes were compared with 18 photoemission values from three groups, mostly of simple oxides on GaN. A change of insulator within one group's values was 0.63 eV off, against 1.03 eV for predicting no change, but among the metal oxides alone it was hardly better than predicting no change. Barriers for electrons failed the same check (1.6 eV off, no better than no change), and oxynitrides, the interface's own dipole and the other properties are unchecked.", "properties": {"barrier for holes": {"bar": "missed, with an error in a change of 0.63 eV, where 0.5 was allowed and predicting no change gives 1.03", "least_change_taken_as_resolved": "0.65 eV"}}, "failed": {"barrier for electrons": "an error in a change of 1.63 eV, against a bar of 0.50 and 1.60 for predicting no change"}}, "known_limit": "Against 12 measured cases on GaN and SiC, ten of this method's conduction edges were within about 0.8 eV, as often high as low. MgO's was about 3 eV too low, and that of an oxide of Al and Ti 1.5 eV too high. So a change in the barrier for electrons between insulators was no better than predicting none. Where our DFT code holds a lanthanide's 4f shell in the core, it uses pslibrary's PAW files with an added f projector. That projector was set by agreement with VASP, so a repeat in VASP isn't wholly independent.", "caveats": ["The learned potential treated Dy as Y. DFT has Dy with its 4f shell in the core, so the edges leave out any 4f levels.", "By our own rule, a cell is partly crystallised if its cations' strongest Bragg peak is over half a perfect crystal's. Glassy ones have 0.15 to 0.4 of it, and some lie between.", "The hybrid's gaps of these glasses can miss those of real films by about 2 eV either way. Silica's is 9.9 eV against a measured 8.9 (Afanas'ev and Stesmans, 2000), and MgO's barriers on GaN are 2.3 eV for holes and 0.1 for electrons, against a measured 1.2 and 2.8 (Supardan and colleagues, 2019)."], "against_photoemission": "This very pair wasn't compared. In the check's La₂O₃ on GaN, the barrier for holes is 0.97 eV below one group's measured value. This design may miss by another amount.", "quench_ps": 13.8, "partly_crystallised": false, "strongest_bragg_peak_of_the_cations": 0.245, "barriers_ev": {"electrons": 1.429, "holes": 0.697}, "r2scan_gap_at_one_k_point_ev": 1.974, "largest_force_left_ev_angstrom": 0.107, "structure_from_learned_potential": {"lattice_angstrom": [[9.567, 5.524, 0.0], [-9.567, 5.524, 0.0], [0.0, 0.0, 47.37]], "sites_fractional": [["Ga", 0.9919, 0.4832, 0.59], ["Ga", 0.1725, 0.8399, 0.5879], ["Ga", 0.9955, 0.9937, 0.5908], ["Ga", 0.1694, 0.3332, 0.5844], ["Ga", 0.3317, 0.6681, 0.5961], ["Ga", 0.3257, 0.1621, 0.5913], ["Ga", 0.5118, 0.5002, 0.5944], ["Ga", 0.6588, 0.8292, 0.5944], ["Ga", 0.4989, 0.0085, 0.596], ["Ga", 0.6722, 0.3328, 0.5939], ["Ga", 0.8476, 0.6704, 0.5906], ["Ga", 0.8366, 0.1588, 0.596], ["N", 0.1626, 0.6596, 0.5796], ["N", 0.34, 0.0069, 0.5769], ["N", 0.1614, 0.1631, 0.5771], ["N", 0.3405, 0.5026, 0.5811], ["N", 0.4941, 0.8353, 0.581], ["N", 0.5009, 0.3297, 0.5801], ["N", 0.6728, 0.6684, 0.5798], ["N", 0.8271, 0.9934, 0.5794], ["N", 0.674, 0.1668, 0.5809], ["N", 0.8321, 0.4954, 0.5775], ["N", 0.005, 0.8366, 0.5758], ["N", 0.9974, 0.3209, 0.5772], ["Ga", 0.1666, 0.6654, 0.5379], ["Ga", 0.3358, 0.0016, 0.5367], ["Ga", 0.166, 0.1642, 0.536], ["Ga", 0.3371, 0.5034, 0.5376], ["Ga", 0.4993, 0.8347, 0.539], ["Ga", 0.5009, 0.333, 0.5383], ["Ga", 0.6679, 0.6679, 0.5382], ["Ga", 0.8317, 0.9995, 0.5382], ["Ga", 0.6676, 0.1663, 0.539], ["Ga", 0.8322, 0.499, 0.537], ["Ga", 0.0002, 0.8336, 0.5359], ["Ga", 0.9972, 0.3307, 0.5362], ["N", 0.0, 0.5, 0.524], ["N", 0.1667, 0.8333, 0.524], ["N", 0.0, 0.0, 0.524], ["N", 0.1667, 0.3333, 0.524], ["N", 0.3333, 0.6667, 0.524], ["N", 0.3333, 0.1667, 0.524], ["N", 0.5, 0.5, 0.524], ["N", 0.6667, 0.8333, 0.524], ["N", 0.5, 0.0, 0.524], ["N", 0.6667, 0.3333, 0.524], ["N", 0.8333, 0.6667, 0.524], ["N", 0.8333, 0.1667, 0.524], ["Ga", 0.0, 0.5, 0.4827], ["Ga", 0.1667, 0.8333, 0.4827], ["Ga", 0.0, 0.0, 0.4827], ["Ga", 0.1667, 0.3333, 0.4827], ["Ga", 0.3333, 0.6667, 0.4827], ["Ga", 0.3333, 0.1667, 0.4827], ["Ga", 0.5, 0.5, 0.4827], ["Ga", 0.6667, 0.8333, 0.4827], ["Ga", 0.5, 0.0, 0.4827], ["Ga", 0.6667, 0.3333, 0.4827], ["Ga", 0.8333, 0.6667, 0.4827], ["Ga", 0.8333, 0.1667, 0.4827], ["N", 0.1667, 0.6667, 0.4691], ["N", 0.3333, 1.0, 0.4691], ["N", 0.1667, 0.1667, 0.4691], ["N", 0.3333, 0.5, 0.4691], ["N", 0.5, 0.8333, 0.4691], ["N", 0.5, 0.3333, 0.4691], ["N", 0.6667, 0.6667, 0.4691], ["N", 0.8333, 1.0, 0.4691], ["N", 0.6667, 0.1667, 0.4691], ["N", 0.8333, 0.5, 0.4691], ["N", 0.0, 0.8333, 0.4691], ["N", 1.0, 0.3333, 0.4691], ["Ga", 0.1667, 0.6667, 0.4278], ["Ga", 0.3333, 1.0, 0.4278], ["Ga", 0.1667, 0.1667, 0.4278], ["Ga", 0.3333, 0.5, 0.4278], ["Ga", 0.5, 0.8333, 0.4278], ["Ga", 0.5, 0.3333, 0.4278], ["Ga", 0.6667, 0.6667, 0.4278], ["Ga", 0.8333, 1.0, 0.4278], ["Ga", 0.6667, 0.1667, 0.4278], ["Ga", 0.8333, 0.5, 0.4278], ["Ga", 0.0, 0.8333, 0.4278], ["Ga", 1.0, 0.3333, 0.4278], ["N", 0.0, 0.5, 0.4143], ["N", 0.1667, 0.8333, 0.4143], ["N", 0.0, 0.0, 0.4143], ["N", 0.1667, 0.3333, 0.4143], ["N", 0.3333, 0.6667, 0.4143], ["N", 0.3333, 0.1667, 0.4143], ["N", 0.5, 0.5, 0.4143], ["N", 0.6667, 0.8333, 0.4143], ["N", 0.5, 0.0, 0.4143], ["N", 0.6667, 0.3333, 0.4143], ["N", 0.8333, 0.6667, 0.4143], ["N", 0.8333, 0.1667, 0.4143], ["Ga", 0.0, 0.5, 0.373], ["Ga", 0.1667, 0.8333, 0.373], ["Ga", 0.0, 0.0, 0.373], ["Ga", 0.1667, 0.3333, 0.373], ["Ga", 0.3333, 0.6667, 0.373], ["Ga", 0.3333, 0.1667, 0.373], ["Ga", 0.5, 0.5, 0.373], ["Ga", 0.6667, 0.8333, 0.373], ["Ga", 0.5, 0.0, 0.373], ["Ga", 0.6667, 0.3333, 0.373], ["Ga", 0.8333, 0.6667, 0.373], ["Ga", 0.8333, 0.1667, 0.373], ["N", 0.1667, 0.6667, 0.3595], ["N", 0.3333, 1.0, 0.3595], ["N", 0.1667, 0.1667, 0.3595], ["N", 0.3333, 0.5, 0.3595], ["N", 0.5, 0.8333, 0.3595], ["N", 0.5, 0.3333, 0.3595], ["N", 0.6667, 0.6667, 0.3595], ["N", 0.8333, 1.0, 0.3595], ["N", 0.6667, 0.1667, 0.3595], ["N", 0.8333, 0.5, 0.3595], ["N", 0.0, 0.8333, 0.3595], ["N", 1.0, 0.3333, 0.3595], ["H", 0.3333, 1.0, 0.338], ["H", 0.1667, 0.1667, 0.338], ["H", 0.3333, 0.5, 0.338], ["H", 0.5, 0.8333, 0.338], ["H", 0.6667, 0.6667, 0.338], ["H", 0.6667, 0.1667, 0.338], ["H", 0.8333, 0.5, 0.338], ["H", 0.0, 0.8333, 0.338], ["H", 1.0, 0.3333, 0.338], ["Ga", 0.0033, 0.5024, 0.9982], ["Ga", 0.1696, 0.8382, 0.9992], ["Ga", 0.0018, 0.008, 0.0004], ["Ga", 0.1684, 0.3331, 0.0088], ["Ga", 0.3339, 0.6698, 0.0003], ["Ga", 0.3392, 0.1737, 0.001], ["Ga", 0.5046, 0.5015, 0.997], ["Ga", 0.6731, 0.8387, 0.9966], ["Ga", 0.5043, 0.0042, 0.0086], ["Ga", 0.6684, 0.3352, 0.9996], ["Ga", 0.8381, 0.6713, 0.0003], ["Ga", 0.837, 0.1676, 0.0008], ["N", 0.1674, 0.6703, 0.0132], ["N", 0.3361, 0.0035, 0.0141], ["N", 0.1713, 0.1685, 0.0157], ["N", 0.3376, 0.5025, 0.013], ["N", 0.5049, 0.8356, 0.013], ["N", 0.5048, 0.339, 0.0139], ["N", 0.6671, 0.6702, 0.0121], ["N", 0.8327, 0.0001, 0.014], ["N", 0.6714, 0.1706, 0.0148], ["N", 0.8368, 0.5012, 0.013], ["N", 0.0052, 0.8412, 0.0135], ["N", 0.0026, 0.3372, 0.0142], ["Ga", 0.1659, 0.6669, 0.0544], ["Ga", 0.3314, 0.9999, 0.0558], ["Ga", 0.1667, 0.1647, 0.0565], ["Ga", 0.3367, 0.5021, 0.0553], ["Ga", 0.5016, 0.8318, 0.0553], ["Ga", 0.5012, 0.335, 0.0546], ["Ga", 0.6668, 0.6673, 0.0537], ["Ga", 0.8327, 0.999, 0.0547], ["Ga", 0.6691, 0.1695, 0.0561], ["Ga", 0.834, 0.5004, 0.0543], ["Ga", 0.0005, 0.8341, 0.0546], ["Ga", 0.9986, 0.3344, 0.0558], ["N", 0.0, 0.5, 0.0683], ["N", 0.1667, 0.8333, 0.0683], ["N", 0.0, 0.0, 0.0683], ["N", 0.1667, 0.3333, 0.0683], ["N", 0.3333, 0.6667, 0.0683], ["N", 0.3333, 0.1667, 0.0683], ["N", 0.5, 0.5, 0.0683], ["N", 0.6667, 0.8333, 0.0683], ["N", 0.5, 0.0, 0.0683], ["N", 0.6667, 0.3333, 0.0683], ["N", 0.8333, 0.6667, 0.0683], ["N", 0.8333, 0.1667, 0.0683], ["Ga", 0.0, 0.5, 0.1097], ["Ga", 0.1667, 0.8333, 0.1097], ["Ga", 0.0, 0.0, 0.1097], ["Ga", 0.1667, 0.3333, 0.1097], ["Ga", 0.3333, 0.6667, 0.1097], ["Ga", 0.3333, 0.1667, 0.1097], ["Ga", 0.5, 0.5, 0.1097], ["Ga", 0.6667, 0.8333, 0.1097], ["Ga", 0.5, 0.0, 0.1097], ["Ga", 0.6667, 0.3333, 0.1097], ["Ga", 0.8333, 0.6667, 0.1097], ["Ga", 0.8333, 0.1667, 0.1097], ["N", 0.1667, 0.6667, 0.1232], ["N", 0.3333, 1.0, 0.1232], ["N", 0.1667, 0.1667, 0.1232], ["N", 0.3333, 0.5, 0.1232], ["N", 0.5, 0.8333, 0.1232], ["N", 0.5, 0.3333, 0.1232], ["N", 0.6667, 0.6667, 0.1232], ["N", 0.8333, 1.0, 0.1232], ["N", 0.6667, 0.1667, 0.1232], ["N", 0.8333, 0.5, 0.1232], ["N", 0.0, 0.8333, 0.1232], ["N", 1.0, 0.3333, 0.1232], ["Ga", 0.1667, 0.6667, 0.1645], ["Ga", 0.3333, 1.0, 0.1645], ["Ga", 0.1667, 0.1667, 0.1645], ["Ga", 0.3333, 0.5, 0.1645], ["Ga", 0.5, 0.8333, 0.1645], ["Ga", 0.5, 0.3333, 0.1645], ["Ga", 0.6667, 0.6667, 0.1645], ["Ga", 0.8333, 1.0, 0.1645], ["Ga", 0.6667, 0.1667, 0.1645], ["Ga", 0.8333, 0.5, 0.1645], ["Ga", 0.0, 0.8333, 0.1645], ["Ga", 1.0, 0.3333, 0.1645], ["N", 0.0, 0.5, 0.178], ["N", 0.1667, 0.8333, 0.178], ["N", 0.0, 0.0, 0.178], ["N", 0.1667, 0.3333, 0.178], ["N", 0.3333, 0.6667, 0.178], ["N", 0.3333, 0.1667, 0.178], ["N", 0.5, 0.5, 0.178], ["N", 0.6667, 0.8333, 0.178], ["N", 0.5, 0.0, 0.178], ["N", 0.6667, 0.3333, 0.178], ["N", 0.8333, 0.6667, 0.178], ["N", 0.8333, 0.1667, 0.178], ["Ga", 0.0, 0.5, 0.2193], ["Ga", 0.1667, 0.8333, 0.2193], ["Ga", 0.0, 0.0, 0.2193], ["Ga", 0.1667, 0.3333, 0.2193], ["Ga", 0.3333, 0.6667, 0.2193], ["Ga", 0.3333, 0.1667, 0.2193], ["Ga", 0.5, 0.5, 0.2193], ["Ga", 0.6667, 0.8333, 0.2193], ["Ga", 0.5, 0.0, 0.2193], ["Ga", 0.6667, 0.3333, 0.2193], ["Ga", 0.8333, 0.6667, 0.2193], ["Ga", 0.8333, 0.1667, 0.2193], ["N", 0.1667, 0.6667, 0.2328], ["N", 0.3333, 1.0, 0.2328], ["N", 0.1667, 0.1667, 0.2328], ["N", 0.3333, 0.5, 0.2328], ["N", 0.5, 0.8333, 0.2328], ["N", 0.5, 0.3333, 0.2328], ["N", 0.6667, 0.6667, 0.2328], ["N", 0.8333, 1.0, 0.2328], ["N", 0.6667, 0.1667, 0.2328], ["N", 0.8333, 0.5, 0.2328], ["N", 0.0, 0.8333, 0.2328], ["N", 1.0, 0.3333, 0.2328], ["H", 0.3333, 1.0, 0.2544], ["H", 0.1667, 0.1667, 0.2544], ["H", 0.3333, 0.5, 0.2544], ["H", 0.5, 0.8333, 0.2544], ["H", 0.6667, 0.6667, 0.2544], ["H", 0.6667, 0.1667, 0.2544], ["H", 0.8333, 0.5, 0.2544], ["H", 0.0, 0.8333, 0.2544], ["H", 1.0, 0.3333, 0.2544], ["O", 0.695, 0.7462, 0.7615], ["La", 0.4681, 0.6212, 0.6658], ["La", 0.4709, 0.852, 0.9285], ["La", 0.2402, 0.4941, 0.9308], ["Dy", 0.8312, 0.3003, 0.6605], ["Dy", 0.658, 0.0773, 0.8702], ["O", 0.6484, 0.0474, 0.8218], ["Dy", 0.4156, 0.341, 0.7153], ["O", 0.0266, 0.299, 0.9129], ["O", 0.9253, 0.635, 0.8088], ["O", 0.8104, 0.1636, 0.7628], ["Dy", 0.824, 0.9399, 0.6568], ["La", 0.0174, 0.6754, 0.9318], ["O", 0.4782, 0.6611, 0.9127], ["O", 0.935, 0.917, 0.819], ["O", 0.6211, 0.4021, 0.6936], ["O", 0.0127, 0.3471, 0.6941], ["O", 0.8494, 0.0581, 0.878], ["O", 0.9194, 0.4357, 0.7462], ["O", 0.3302, 0.1774, 0.9631], ["La", 0.4367, 0.9482, 0.6751], ["O", 0.3617, 0.1726, 0.7463], ["O", 0.5795, 0.2285, 0.8842], ["O", 0.9827, 0.9675, 0.6288], ["O", 0.5742, 0.1668, 0.7789], ["O", 0.6219, 0.383, 0.8217], ["O", 0.4995, 0.5661, 0.7173], ["O", 0.3142, 0.067, 0.8187], ["O", 0.6635, 0.1369, 0.6919], ["O", 0.6905, 0.3526, 0.6335], ["Dy", 0.0974, 0.1533, 0.8087], ["O", 0.0191, 0.0764, 0.7656], ["O", 0.6189, 0.4485, 0.7603], ["Dy", 0.9283, 0.9134, 0.8685], ["O", 0.504, 0.4953, 0.9582], ["O", 0.1859, 0.2509, 0.7198], ["Dy", 0.422, 0.9527, 0.7946], ["O", 0.0898, 0.828, 0.8637], ["O", 0.2057, 0.6611, 0.9116], ["O", 0.8392, 0.3118, 0.8578], ["O", 0.0205, 0.0665, 0.9638], ["O", 0.7317, 0.7029, 0.8706], ["O", 0.3486, 0.1042, 0.6839], ["Dy", 0.7531, 0.5633, 0.6559], ["La", 0.7275, 0.4607, 0.8668], ["La", 0.6838, 0.2528, 0.7337], ["O", 0.4694, 0.8606, 0.8763], ["O", 0.9892, 0.7229, 0.7345], ["La", 0.0397, 0.2961, 0.7463], ["O", 0.9396, 0.8972, 0.9156], ["O", 0.1702, 0.8012, 0.6798], ["O", 0.6715, 0.0609, 0.9178], ["O", 0.7928, 0.5133, 0.9137], ["O", 0.3401, 0.673, 0.9624], ["O", 0.9179, 0.5314, 0.6758], ["Dy", 0.2798, 0.514, 0.811], ["O", 0.7318, 0.727, 0.6794], ["O", 0.2072, 0.8626, 0.6255], ["La", 0.6948, 0.6755, 0.9296], ["O", 0.2933, 0.1394, 0.9056], ["La", 0.2391, 0.7266, 0.8644], ["Dy", 0.154, 0.0214, 0.9385], ["O", 0.4997, 0.0607, 0.6332], ["La", 0.3589, 0.2084, 0.8606], ["Dy", 0.1254, 0.2519, 0.6767], ["La", 0.4944, 0.3063, 0.929], ["Dy", 0.0249, 0.2836, 0.866], ["La", 0.0683, 0.6372, 0.7742], ["O", 0.0194, 0.0249, 0.6851], ["O", 0.6525, 0.3047, 0.9619], ["Dy", 0.1003, 0.6548, 0.6417], ["O", 0.8435, 0.1813, 0.9633], ["O", 0.5217, 0.8748, 0.7671], ["Dy", 0.099, 0.8612, 0.8183], ["O", 0.1179, 0.1486, 0.8553], ["O", 0.0332, 0.3094, 0.8129], ["La", 0.6989, 0.6127, 0.8008], ["O", 0.232, 0.5413, 0.7637], ["O", 0.9144, 0.6761, 0.6266], ["O", 0.2824, 0.1642, 0.6289], ["O", 0.2009, 0.8814, 0.7743], ["La", 0.8136, 0.3103, 0.9303], ["O", 0.855, 0.1431, 0.6358], ["O", 0.682, 0.8561, 0.9571], ["La", 0.7421, 0.6345, 0.7249], ["Dy", 0.4367, 0.6857, 0.7423], ["La", 0.7497, 0.9545, 0.7832], ["Dy", 0.4731, 0.269, 0.6521], ["La", 0.1399, 0.0025, 0.7352], ["O", 0.3698, 0.7295, 0.7027], ["Dy", 0.454, 0.2701, 0.7866], ["O", 0.3088, 0.6562, 0.6353], ["O", 0.547, 0.5005, 0.6328], ["O", 0.1806, 0.8595, 0.9603], ["La", 0.0841, 0.6059, 0.7083], ["O", 0.8548, 0.6837, 0.9624], ["O", 0.5074, 0.6288, 0.8199], ["Dy", 0.5055, 0.6286, 0.8672], ["O", 0.9903, 0.4392, 0.6275], ["O", 0.3477, 0.3746, 0.6727], ["O", 0.4984, 0.4349, 0.882], ["O", 0.251, 0.7296, 0.8149], ["Dy", 0.8656, 0.0504, 0.9305], ["O", 0.3059, 0.3309, 0.8045], ["O", 0.0141, 0.4979, 0.9592], ["Dy", 0.1524, 0.9735, 0.6555], ["O", 0.248, 0.5079, 0.8589], ["O", 0.632, 0.8162, 0.6331], ["La", 0.7801, 0.2769, 0.807]]}, "structure_after_r2scan": {"lattice_angstrom": [[9.567, 5.524, 0.0], [-9.567, 5.524, 0.0], [0.0, 0.0, 47.37]], "sites_fractional": [["Ga", 0.9911, 0.4823, 0.5904], ["Ga", 0.1715, 0.8384, 0.5883], ["Ga", 0.9941, 0.9927, 0.591], ["Ga", 0.1686, 0.332, 0.5853], ["Ga", 0.3306, 0.6673, 0.596], ["Ga", 0.3247, 0.1603, 0.591], ["Ga", 0.5104, 0.4988, 0.5941], ["Ga", 0.658, 0.8276, 0.5943], ["Ga", 0.4983, 0.0072, 0.5959], ["Ga", 0.6714, 0.3317, 0.5938], ["Ga", 0.8471, 0.6692, 0.5906], ["Ga", 0.8356, 0.1581, 0.5961], ["N", 0.1616, 0.6586, 0.5795], ["N", 0.3389, 0.0049, 0.5768], ["N", 0.1602, 0.162, 0.5771], ["N", 0.3396, 0.5016, 0.5809], ["N", 0.4936, 0.8343, 0.5808], ["N", 0.5, 0.3282, 0.5799], ["N", 0.6725, 0.6671, 0.5797], ["N", 0.8263, 0.9928, 0.5794], ["N", 0.6732, 0.1659, 0.5807], ["N", 0.8316, 0.4944, 0.5775], ["N", 0.0046, 0.8361, 0.576], ["N", 0.997, 0.3202, 0.5774], ["Ga", 0.1664, 0.6652, 0.5381], ["Ga", 0.3357, 0.0013, 0.5368], ["Ga", 0.1657, 0.1643, 0.5363], ["Ga", 0.3367, 0.5031, 0.5379], ["Ga", 0.4991, 0.8346, 0.5391], ["Ga", 0.5009, 0.3328, 0.5384], ["Ga", 0.668, 0.6678, 0.5383], ["Ga", 0.8315, 0.9994, 0.5383], ["Ga", 0.6675, 0.1662, 0.5391], ["Ga", 0.8322, 0.4989, 0.5371], ["Ga", 0.0002, 0.8337, 0.5362], ["Ga", 0.9973, 0.3306, 0.5365], ["N", 0.0, 0.5, 0.524], ["N", 0.1667, 0.8333, 0.524], ["N", 0.0, 0.0, 0.524], ["N", 0.1667, 0.3333, 0.524], ["N", 0.3333, 0.6667, 0.524], ["N", 0.3333, 0.1667, 0.524], ["N", 0.5, 0.5, 0.524], ["N", 0.6667, 0.8333, 0.524], ["N", 0.5, 0.0, 0.524], ["N", 0.6667, 0.3333, 0.524], ["N", 0.8333, 0.6667, 0.524], ["N", 0.8333, 0.1667, 0.524], ["Ga", 0.0, 0.5, 0.4827], ["Ga", 0.1667, 0.8333, 0.4827], ["Ga", 0.0, 0.0, 0.4827], ["Ga", 0.1667, 0.3333, 0.4827], ["Ga", 0.3333, 0.6667, 0.4827], ["Ga", 0.3333, 0.1667, 0.4827], ["Ga", 0.5, 0.5, 0.4827], ["Ga", 0.6667, 0.8333, 0.4827], ["Ga", 0.5, 0.0, 0.4827], ["Ga", 0.6667, 0.3333, 0.4827], ["Ga", 0.8333, 0.6667, 0.4827], ["Ga", 0.8333, 0.1667, 0.4827], ["N", 0.1667, 0.6667, 0.4691], ["N", 0.3333, 1.0, 0.4691], ["N", 0.1667, 0.1667, 0.4691], ["N", 0.3333, 0.5, 0.4691], ["N", 0.5, 0.8333, 0.4691], ["N", 0.5, 0.3333, 0.4691], ["N", 0.6667, 0.6667, 0.4691], ["N", 0.8333, 1.0, 0.4691], ["N", 0.6667, 0.1667, 0.4691], ["N", 0.8333, 0.5, 0.4691], ["N", 0.0, 0.8333, 0.4691], ["N", 1.0, 0.3333, 0.4691], ["Ga", 0.1667, 0.6667, 0.4278], ["Ga", 0.3333, 1.0, 0.4278], ["Ga", 0.1667, 0.1667, 0.4278], ["Ga", 0.3333, 0.5, 0.4278], ["Ga", 0.5, 0.8333, 0.4278], ["Ga", 0.5, 0.3333, 0.4278], ["Ga", 0.6667, 0.6667, 0.4278], ["Ga", 0.8333, 1.0, 0.4278], ["Ga", 0.6667, 0.1667, 0.4278], ["Ga", 0.8333, 0.5, 0.4278], ["Ga", 0.0, 0.8333, 0.4278], ["Ga", 1.0, 0.3333, 0.4278], ["N", 0.0, 0.5, 0.4143], ["N", 0.1667, 0.8333, 0.4143], ["N", 0.0, 0.0, 0.4143], ["N", 0.1667, 0.3333, 0.4143], ["N", 0.3333, 0.6667, 0.4143], ["N", 0.3333, 0.1667, 0.4143], ["N", 0.5, 0.5, 0.4143], ["N", 0.6667, 0.8333, 0.4143], ["N", 0.5, 0.0, 0.4143], ["N", 0.6667, 0.3333, 0.4143], ["N", 0.8333, 0.6667, 0.4143], ["N", 0.8333, 0.1667, 0.4143], ["Ga", 0.0, 0.5, 0.373], ["Ga", 0.1667, 0.8333, 0.373], ["Ga", 0.0, 0.0, 0.373], ["Ga", 0.1667, 0.3333, 0.373], ["Ga", 0.3333, 0.6667, 0.373], ["Ga", 0.3333, 0.1667, 0.373], ["Ga", 0.5, 0.5, 0.373], ["Ga", 0.6667, 0.8333, 0.373], ["Ga", 0.5, 0.0, 0.373], ["Ga", 0.6667, 0.3333, 0.373], ["Ga", 0.8333, 0.6667, 0.373], ["Ga", 0.8333, 0.1667, 0.373], ["N", 0.1667, 0.6667, 0.3595], ["N", 0.3333, 1.0, 0.3595], ["N", 0.1667, 0.1667, 0.3595], ["N", 0.3333, 0.5, 0.3595], ["N", 0.5, 0.8333, 0.3595], ["N", 0.5, 0.3333, 0.3595], ["N", 0.6667, 0.6667, 0.3595], ["N", 0.8333, 1.0, 0.3595], ["N", 0.6667, 0.1667, 0.3595], ["N", 0.8333, 0.5, 0.3595], ["N", 0.0, 0.8333, 0.3595], ["N", 1.0, 0.3333, 0.3595], ["H", 0.3333, 1.0, 0.338], ["H", 0.1667, 0.1667, 0.338], ["H", 0.3333, 0.5, 0.338], ["H", 0.5, 0.8333, 0.338], ["H", 0.6667, 0.6667, 0.338], ["H", 0.6667, 0.1667, 0.338], ["H", 0.8333, 0.5, 0.338], ["H", 0.0, 0.8333, 0.338], ["H", 1.0, 0.3333, 0.338], ["Ga", 0.9997, 0.5014, 0.9978], ["Ga", 0.1669, 0.8368, 0.9989], ["Ga", 0.9981, 0.0075, 0.0003], ["Ga", 0.166, 0.332, 0.0078], ["Ga", 0.3306, 0.669, 0.9997], ["Ga", 0.3356, 0.1728, 0.0008], ["Ga", 0.5014, 0.5014, 0.9966], ["Ga", 0.6699, 0.8384, 0.9961], ["Ga", 0.5028, 0.0046, 0.0079], ["Ga", 0.6643, 0.3334, 0.9992], ["Ga", 0.834, 0.671, 0.0], ["Ga", 0.8342, 0.1671, 0.0003], ["N", 0.1642, 0.6691, 0.0132], ["N", 0.334, 0.003, 0.0138], ["N", 0.1679, 0.1676, 0.0157], ["N", 0.3348, 0.5021, 0.0129], ["N", 0.5019, 0.8352, 0.0128], ["N", 0.5015, 0.3385, 0.0137], ["N", 0.6639, 0.6701, 0.0121], ["N", 0.8295, 0.9997, 0.014], ["N", 0.6695, 0.1706, 0.0148], ["N", 0.8332, 0.5005, 0.0127], ["N", 0.0026, 0.8406, 0.0133], ["N", 0.0006, 0.3368, 0.0139], ["Ga", 0.1655, 0.6668, 0.0541], ["Ga", 0.3312, 0.9998, 0.0554], ["Ga", 0.1664, 0.1649, 0.0562], ["Ga", 0.3362, 0.5018, 0.0549], ["Ga", 0.5014, 0.832, 0.0549], ["Ga", 0.5009, 0.3351, 0.0543], ["Ga", 0.6662, 0.6673, 0.0535], ["Ga", 0.8322, 0.9989, 0.0545], ["Ga", 0.6688, 0.1693, 0.0558], ["Ga", 0.8334, 0.5003, 0.0539], ["Ga", 0.0001, 0.8341, 0.0543], ["Ga", 0.9985, 0.3344, 0.0554], ["N", 0.0, 0.5, 0.0683], ["N", 0.1667, 0.8333, 0.0683], ["N", 0.0, 0.0, 0.0683], ["N", 0.1667, 0.3333, 0.0683], ["N", 0.3333, 0.6667, 0.0683], ["N", 0.3333, 0.1667, 0.0683], ["N", 0.5, 0.5, 0.0683], ["N", 0.6667, 0.8333, 0.0683], ["N", 0.5, 0.0, 0.0683], ["N", 0.6667, 0.3333, 0.0683], ["N", 0.8333, 0.6667, 0.0683], ["N", 0.8333, 0.1667, 0.0683], ["Ga", 0.0, 0.5, 0.1097], ["Ga", 0.1667, 0.8333, 0.1097], ["Ga", 0.0, 0.0, 0.1097], ["Ga", 0.1667, 0.3333, 0.1097], ["Ga", 0.3333, 0.6667, 0.1097], ["Ga", 0.3333, 0.1667, 0.1097], ["Ga", 0.5, 0.5, 0.1097], ["Ga", 0.6667, 0.8333, 0.1097], ["Ga", 0.5, 0.0, 0.1097], ["Ga", 0.6667, 0.3333, 0.1097], ["Ga", 0.8333, 0.6667, 0.1097], ["Ga", 0.8333, 0.1667, 0.1097], ["N", 0.1667, 0.6667, 0.1232], ["N", 0.3333, 1.0, 0.1232], ["N", 0.1667, 0.1667, 0.1232], ["N", 0.3333, 0.5, 0.1232], ["N", 0.5, 0.8333, 0.1232], ["N", 0.5, 0.3333, 0.1232], ["N", 0.6667, 0.6667, 0.1232], ["N", 0.8333, 1.0, 0.1232], ["N", 0.6667, 0.1667, 0.1232], ["N", 0.8333, 0.5, 0.1232], ["N", 0.0, 0.8333, 0.1232], ["N", 1.0, 0.3333, 0.1232], ["Ga", 0.1667, 0.6667, 0.1645], ["Ga", 0.3333, 1.0, 0.1645], ["Ga", 0.1667, 0.1667, 0.1645], ["Ga", 0.3333, 0.5, 0.1645], ["Ga", 0.5, 0.8333, 0.1645], ["Ga", 0.5, 0.3333, 0.1645], ["Ga", 0.6667, 0.6667, 0.1645], ["Ga", 0.8333, 1.0, 0.1645], ["Ga", 0.6667, 0.1667, 0.1645], ["Ga", 0.8333, 0.5, 0.1645], ["Ga", 0.0, 0.8333, 0.1645], ["Ga", 1.0, 0.3333, 0.1645], ["N", 0.0, 0.5, 0.178], ["N", 0.1667, 0.8333, 0.178], ["N", 0.0, 0.0, 0.178], ["N", 0.1667, 0.3333, 0.178], ["N", 0.3333, 0.6667, 0.178], ["N", 0.3333, 0.1667, 0.178], ["N", 0.5, 0.5, 0.178], ["N", 0.6667, 0.8333, 0.178], ["N", 0.5, 0.0, 0.178], ["N", 0.6667, 0.3333, 0.178], ["N", 0.8333, 0.6667, 0.178], ["N", 0.8333, 0.1667, 0.178], ["Ga", 0.0, 0.5, 0.2193], ["Ga", 0.1667, 0.8333, 0.2193], ["Ga", 0.0, 0.0, 0.2193], ["Ga", 0.1667, 0.3333, 0.2193], ["Ga", 0.3333, 0.6667, 0.2193], ["Ga", 0.3333, 0.1667, 0.2193], ["Ga", 0.5, 0.5, 0.2193], ["Ga", 0.6667, 0.8333, 0.2193], ["Ga", 0.5, 0.0, 0.2193], ["Ga", 0.6667, 0.3333, 0.2193], ["Ga", 0.8333, 0.6667, 0.2193], ["Ga", 0.8333, 0.1667, 0.2193], ["N", 0.1667, 0.6667, 0.2328], ["N", 0.3333, 1.0, 0.2328], ["N", 0.1667, 0.1667, 0.2328], ["N", 0.3333, 0.5, 0.2328], ["N", 0.5, 0.8333, 0.2328], ["N", 0.5, 0.3333, 0.2328], ["N", 0.6667, 0.6667, 0.2328], ["N", 0.8333, 1.0, 0.2328], ["N", 0.6667, 0.1667, 0.2328], ["N", 0.8333, 0.5, 0.2328], ["N", 0.0, 0.8333, 0.2328], ["N", 1.0, 0.3333, 0.2328], ["H", 0.3333, 1.0, 0.2544], ["H", 0.1667, 0.1667, 0.2544], ["H", 0.3333, 0.5, 0.2544], ["H", 0.5, 0.8333, 0.2544], ["H", 0.6667, 0.6667, 0.2544], ["H", 0.6667, 0.1667, 0.2544], ["H", 0.8333, 0.5, 0.2544], ["H", 0.0, 0.8333, 0.2544], ["H", 1.0, 0.3333, 0.2544], ["O", 0.6731, 0.7355, 0.7608], ["La", 0.4633, 0.6159, 0.6659], ["La", 0.4538, 0.8529, 0.9276], ["La", 0.2231, 0.4923, 0.9299], ["Dy", 0.8272, 0.2987, 0.661], ["Dy", 0.6465, 0.077, 0.8703], ["O", 0.633, 0.0405, 0.822], ["Dy", 0.4073, 0.3317, 0.7145], ["O", 0.0133, 0.2964, 0.9124], ["O", 0.9015, 0.6288, 0.8085], ["O", 0.7988, 0.1585, 0.7633], ["Dy", 0.8197, 0.9385, 0.6573], ["La", 0.0004, 0.6705, 0.9318], ["O", 0.4631, 0.6637, 0.9101], ["O", 0.9131, 0.9149, 0.819], ["O", 0.6139, 0.3995, 0.692], ["O", 0.0061, 0.3452, 0.6943], ["O", 0.8385, 0.0555, 0.8779], ["O", 0.9053, 0.4301, 0.7465], ["O", 0.3161, 0.1718, 0.9632], ["La", 0.4318, 0.9454, 0.6752], ["O", 0.3548, 0.1595, 0.7445], ["O", 0.5745, 0.2282, 0.8866], ["O", 0.9778, 0.9656, 0.629], ["O", 0.5557, 0.1572, 0.7795], ["O", 0.5928, 0.3685, 0.8222], ["O", 0.4879, 0.5572, 0.7162], ["O", 0.2683, 0.0781, 0.8151], ["O", 0.6585, 0.1341, 0.6917], ["O", 0.6882, 0.3509, 0.6331], ["Dy", 0.0948, 0.1531, 0.8082], ["O", 0.0035, 0.0657, 0.766], ["O", 0.6016, 0.4368, 0.7591], ["Dy", 0.9097, 0.9067, 0.8679], ["O", 0.4966, 0.4952, 0.9579], ["O", 0.1775, 0.2459, 0.7202], ["Dy", 0.4086, 0.9408, 0.793], ["O", 0.083, 0.8386, 0.8611], ["O", 0.1864, 0.6577, 0.9108], ["O", 0.8251, 0.308, 0.8576], ["O", 0.0113, 0.0654, 0.9638], ["O", 0.7116, 0.693, 0.8714], ["O", 0.3429, 0.1046, 0.6835], ["Dy", 0.7486, 0.5608, 0.6555], ["La", 0.7099, 0.452, 0.8662], ["La", 0.6717, 0.2435, 0.7341], ["O", 0.438, 0.8877, 0.8778], ["O", 0.9791, 0.7215, 0.7344], ["La", 0.0349, 0.294, 0.7479], ["O", 0.9271, 0.8913, 0.9152], ["O", 0.1667, 0.8011, 0.6803], ["O", 0.6622, 0.0561, 0.9177], ["O", 0.7763, 0.5098, 0.9135], ["O", 0.3315, 0.6711, 0.962], ["O", 0.9136, 0.5298, 0.6757], ["Dy", 0.2608, 0.5122, 0.8097], ["O", 0.7269, 0.724, 0.6792], ["O", 0.2025, 0.8599, 0.6257], ["La", 0.6818, 0.6765, 0.9285], ["O", 0.2801, 0.1258, 0.9067], ["La", 0.2219, 0.7253, 0.8635], ["Dy", 0.1399, 0.0121, 0.9392], ["O", 0.4967, 0.0579, 0.633], ["La", 0.3363, 0.1797, 0.8615], ["Dy", 0.1169, 0.2472, 0.6777], ["La", 0.48, 0.3027, 0.9288], ["Dy", 0.0142, 0.2822, 0.865], ["La", 0.05, 0.6288, 0.7744], ["O", 0.014, 0.0192, 0.6856], ["O", 0.6372, 0.2942, 0.9618], ["Dy", 0.098, 0.6533, 0.6426], ["O", 0.8352, 0.1796, 0.963], ["O", 0.5094, 0.8696, 0.7664], ["Dy", 0.0737, 0.8568, 0.8159], ["O", 0.1093, 0.1514, 0.8552], ["O", 0.0236, 0.3088, 0.8128], ["La", 0.6723, 0.5968, 0.7995], ["O", 0.2173, 0.5451, 0.7619], ["O", 0.9128, 0.6727, 0.6264], ["O", 0.2798, 0.1599, 0.6282], ["O", 0.1916, 0.8732, 0.7741], ["La", 0.7989, 0.3043, 0.9296], ["O", 0.8515, 0.1419, 0.6358], ["O", 0.6752, 0.8558, 0.9569], ["La", 0.7311, 0.6267, 0.7243], ["Dy", 0.4287, 0.6786, 0.7419], ["La", 0.7429, 0.9486, 0.783], ["Dy", 0.4702, 0.2674, 0.6519], ["La", 0.1276, 0.9953, 0.7341], ["O", 0.3707, 0.7282, 0.7019], ["Dy", 0.4313, 0.2601, 0.7852], ["O", 0.3061, 0.6546, 0.6349], ["O", 0.5429, 0.4967, 0.6324], ["O", 0.1741, 0.8544, 0.9602], ["La", 0.0773, 0.6031, 0.7086], ["O", 0.8439, 0.6858, 0.9623], ["O", 0.4863, 0.6158, 0.8199], ["Dy", 0.4791, 0.5999, 0.8666], ["O", 0.9879, 0.4379, 0.6277], ["O", 0.3381, 0.3675, 0.6719], ["O", 0.471, 0.4136, 0.8819], ["O", 0.2383, 0.7214, 0.8146], ["Dy", 0.8563, 0.0489, 0.9299], ["O", 0.2832, 0.3372, 0.7944], ["O", 0.0031, 0.4953, 0.9589], ["Dy", 0.1498, 0.9735, 0.6556], ["O", 0.2318, 0.5016, 0.8584], ["O", 0.6315, 0.8127, 0.6327], ["La", 0.7632, 0.2683, 0.8066]]}, "definitions": "The barrier for holes is the channel's valence edge less the insulator's, and that for electrons is the insulator's conduction edge less the channel's. By our own rule, the glass's valence edge passes over one filled level for every 20 anions, which in oxides usually puts it 0.2 to 0.7 eV under the highest, and with nitrogen can put it further. Its conduction edge passes over up to as many empty levels that are spread over fewer than ten atoms.", "run_times": ["r²SCAN and HSE06 on the channel's crystal in our DFT code (4 atoms): 11 s on 16 vCPUs (Intel Xeon).", "melt, quench and vibrations of the glass with PET-MAD, 6 runs (95 atoms): 1,650 to 1,878 s each on 4 vCPUs (AMD EPYC).", "r²SCAN relaxation of the glass in our DFT code, 6 runs (95 atoms): 185 to 616 s each on 16 vCPUs (AMD EPYC, Intel Xeon).", "levels of the glass in our DFT code, once with HSE06 and twice with dielectric-dependent PBE0, 6 runs (95 atoms): 263 to 731 s each on 16 vCPUs (AMD EPYC, Intel Xeon).", "melt and quench of the insulator on the channel with PET-MAD, 10 runs (277 atoms): 744 to 3,292 s each on 16 vCPUs (AMD EPYC, Intel Xeon).", "r²SCAN relaxation of the stack in our DFT code, 10 runs (367 atoms): 502 to 929 s each on 16 vCPUs (AMD EPYC, Intel Xeon)."]}